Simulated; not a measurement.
{"formula": "CsKLiI3", "space_group": "Cmcm", "property": "refractive index and optical absorption", "method": {"name": "r²SCAN+rVV10 by independent particles, moved to HSE06's gap, without excitons, local fields, phonons or spin–orbit coupling", "program": "dft", "known_error": "In our tests on 54 crystals with direct gaps over 1.2 eV, it missed the refractive index measured below the gap by 3% on average, while Abbe numbers were about a quarter too high, and absorption near the edge was often only half the measured."}, "notes": ["If p, d or f levels of I form a band edge, spin–orbit coupling mixes them, which can shrink the spread between polarisations.", "The onsets rest on HSE06's gap, which is too narrow in such halides, and leave out excitons, which lower a real edge and so take back part of that error. In our tests on five, that gap lay from 1.5 eV under the measured edge of absorption to 0.3 above it.", "The remaining notes are on the crystal's structure and ground state.", "The gap of a halide in r²SCAN+rVV10 is typically 25 to 35% too narrow, by our tests.", "With spin–orbit coupling a gap in r²SCAN+rVV10 is usually too narrow, so it needn't be nearer the real one than the gap without."], "caution": "Some of these results are doubtful; see the notes after them.", "values": {"refractive_index_at_long_wavelengths": 1.76, "electronic_permittivity": 3.1, "refractive_index_at_589_nm": 1.8, "birefringence_at_long_wavelengths": 0.004, "birefringence_at_589_nm": 0.004, "abbe_number": 27, "onset_of_direct_absorption_at_1_per_μm_eV": 5.06, "onset_above_band_gap_eV": 0.08, "onset_of_direct_absorption_at_10_per_μm_eV": 5.88, "direct_absorption_at_589_nm_per_μm": 0, "efficiency_of_an_ideal_solar_cell_0.5_μm_thick_by_direct_absorption_percent": 0.0}, "structure": {"cell": {"a": 4.886, "b": 16.067, "c": 12.97}, "sites": [["Cs", "4c", 0, 0.261, 0.25], ["K", "4a", 0, 0, 0], ["Li", "4c", 0, 0.5446, 0.25], ["I", "4c", 0, 0.9471, 0.25], ["I", "8f", 0, 0.3596, 0.5747]], "relaxed_in": "r²SCAN+rVV10", "starting_structure": "a calculated one from the Alexandria database"}, "ground_state": {"method": "r²SCAN+rVV10", "program": "dft", "energy_above_hull_meV_per_atom": 16, "magnetic_order": "none"}, "notes_on_the_results": {"notes": ["Every transition is moved up by 0.44 eV, which makes the least direct gap 4.98 eV, as in HSE06. That is also its band gap.", "The transition across r²SCAN+rVV10's least direct gap, at Γ, is allowed: its Kane energy 2|p|²/m is 2.33 eV, as a mean over polarisations (7.0 along a, 0.00 along b and 0.00 along c). Another strong transition lies only 0.10 eV higher, and isn't counted.", "Some polarisation reaches 1 per μm at 5.00 eV, and at 5.14 eV all of them do, a spread of 0.14 eV. By axis, it is first reached at 5.00 eV along a, 5.07 eV along b and 5.14 eV along c.", "Up to 12 eV, the mean ε₂, smoothed by 0.1 eV, has a peak of 6.1 at 6.8 eV.", "Spin–orbit coupling, which is left out, narrows the least direct gap by 0.32 eV, and may move the onsets by as much."]}, "run_times": {"this_property": ["HSE06 single point with band energies (12 atoms, 12 k-points, bands at 3 k-points): 35 s on 16 vCPUs (Intel Xeon).", "r²SCAN+rVV10 single point with independent-particle optics (12 atoms, 48 k-points, 24-point k-mesh for the optics, 157 bands, k·p interpolation between the k-points): 2.0 min on 4 vCPUs (Intel Xeon).", "r²SCAN+rVV10 single point with independent-particle optics (12 atoms, 48 k-points, 1 k-point for the optics, 44 empty bands): 78 s on 4 vCPUs (Intel Xeon).", "Together these used 23 vCPU-minutes."]}}